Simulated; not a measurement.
{"title": "A matched pair for the selective deposition of Ru: Ru(EtCp)₂, with SiH₃(nBu) as the inhibitor, on Cu(111) and on SiOCH", "precursor": "Ru(EtCp)₂ [bis(ethylcyclopentadienyl)ruthenium]", "inhibitor": "SiH₃(nBu) [butylsilane]", "series": ["Selective deposition: Ru(EtCp)₂ [bis(ethylcyclopentadienyl)ruthenium], after each inhibitor, on two surfaces. The first is bare Cu(111), and the second is methylated amorphous SiO₂ (a model of SiOCH), with 2.8 Si–CH₃ and 1.4 OH per nm²"], "method": "Plane-wave PAW DFT, on periodic slabs. Learned potentials quenched any glass and proposed the poses and paths, and r²SCAN+rVV10 refined the lowest, so it gives the structures, bond lengths and charges. The other functionals' energies are single points on those structures, with hybrids only where the slab has a gap. A lower pose or path may exist, and only a few sorts of first reaction were searched. On a layer those were up to three sorts at what is left of the surface, and one attack on the inhibitor.", "known_errors": "Such calculations failed our test of whether they predict a measured selectivity. A kinetic rule, which we fixed beforehand, turned their energies into a call of growth on one surface, on the other, or with no selectivity. It was right for 22 of 50 published cases (44%), where always saying “no selectivity” is right for 25. Of the 25 selective cases it got 6 and had 3 backwards, and it called 9 of the other 25 selective. Where all the functionals agreed it was right for 19 of 38. On 24 further cases it got 11, as does that same guess. This tests the slabs, the energies and that rule together, and says nothing of any one energy's accuracy. The simpler comparisons of rates that are given here weren't tested themselves, and neither they nor the methods' agreement should be read as a forecast of whether or where a film grows. Each surface is one small, ideal patch, which is taken to stay as it is. A rate is that of the most reactive site that was found, however scarce, so a face with few such sites can seem as reactive as one with many. Steps, grain boundaries, dirt, later reactions, the precursor's decomposition in the gas and the growth of nuclei are left out, so a ratio of first steps' rates isn't a film's selectivity. This method's transition states missed our check against measurements: r²SCAN+rVV10 put 18 of 19, mostly of small molecules on silicon and metals, lower against the gas than experiments do, and was off by 0.38 eV on average (76% of their mean size, or 3.7 decades in a rate at 250 °C), and rev-vdW-DF2 by 0.30 eV (59%). A second check judged r²SCAN+rVV10's mean errors by pass marks that we fixed beforehand. Its measurements are mostly of small molecules, and its desorptions mostly of weakly bound ones, near 200 K. The 55 free-energy barriers to desorption from metals were 22% off, mostly too high, which passes, but is no better than guessing one value for all (rev-vdW-DF2 was 30% off, mostly too low, and misses). Without Au and Ag r²SCAN+rVV10's error is 32%, which would miss. The 31 on bare oxides and graphite were 18% off, which passes (rev-vdW-DF2 was 29% off, and misses). The 20 prefactors of desorption were 1.5 decades off, mostly too high, which only just passes, but is no better than guessing one value for all. The 16 free-energy barriers to a first reaction on metals were 26% off, mostly too low, which misses (rev-vdW-DF2 was 26% off, mostly too low, and misses). The 14 free-energy barriers to a layer's decomposition on metals were 51% off, mostly too high, which misses, and is no better than guessing one value for all (rev-vdW-DF2 was 50% off, and misses). The worst was four times too high, in a perfect layer that left its fragments no free site, and 3 more layers gave no value. The 10 chances that a precursor reacts at a collision were 4.2 decades off, too high in 8, which misses, and is no better than guessing one value for all (rev-vdW-DF2 was 4.0 decades off, too high in 8, and misses). About half of those references are our estimates from the dose that saturates a face, whereas the calculation is for its best site. The 12 chances that H₂ or CH₄ reacts at a collision with a metal were 1.6 decades off, too high in 12, which passes (rev-vdW-DF2 was 1.0 decades off, too high in 10, and passes). The 43 full layers' densities were 27% off, which misses. On metals the outcome was right for 42 of 43 molecules that react on heating, and 18 of 27 that leave whole, which misses. Another 5 of its slowest cases hadn't ended. No rate was checked for a precursor of Mo, Ru or Hf, on a native oxide, or for any precursor on a layer. The SiOCH slab may not be in its lowest form. ", "definitions": "Energies are electronic ones, in eV, with no zero-point term. A binding energy, a top and a reaction energy count from the surface and the molecule apart, and are negative where they lie lower. A reaction's top is its highest saddle, or what stands in for one, and its products may lie higher still. Its barrier is that top above the whole molecule's bound state, as it's given. No barrier was searched between that state and the gas or a path's start, so the desorption barrier is taken as the binding's size. A reaction's values are those of the site where its path was followed, and its product may lie lower at another. A table of the fastest reaction's rates takes each method's own fastest at each temperature. But on a layer each reaction's way in from the gas was followed too, and gives the top where it's the harder step. A layer's loss counts from the intact layer, with any co-reactant apart. It's that of one of the better-held molecules, so a weaker one may go sooner, and the last ones later. A method that has no value for it is given r²SCAN+rVV10's in the fates. Those and the uptakes are a freshly dosed layer's, before any co-reactant. A star marks what is bound to the surface, and ·H a molecule or ligand that has taken up a hydrogen.", "rates": {"about": "Rates are by transition-state theory, from each named method's energies on r²SCAN+rVV10's structures, with a value for each temperature. The spread is the range of the methods' logarithms. rev-vdW-DF2 and optB88-vdW are close kin, so their agreement shows little. Gases are ideal, with their translation, rigid rotation, symmetry number and spin. Calculated vibrations are r²SCAN+rVV10's harmonic ones, of the whole molecule and of the surface's light atoms that it engages. A small imaginary one counts as real, and any under 50 cm⁻¹ is raised to that. Estimated vibrations come from a rule of ours, which turns a gas's rigid motions into soft vibrations and is fitted to calculated ones, so their prefactors are only typical ones. On 919 calculated states, most of them outside that fit, it misses the free energy's thermal part by 12% on average (about 13-fold in a rate at 280 °C), and by far more with bulky ligands, so it's shifted to match a like calculated state where there is one. For a bulky precursor that is bonded or reacting on an insulator's layer, that shift instead comes from fits of ours to how tightly its structure is held, made on about 4,000 calculated states. With each face left out in turn, they miss those states' thermal part by 5% on average (about threefold in a rate at 250 °C). They're less sure in the most crowded states, and at a top that is no saddle. On a conductor's layer the same fits are used, and are less sure, since they were made on insulators. They're corrected there by half of their mean miss on the clean face, for that precursor or else for others. Every site is taken to cover 0.2 nm², to match the calculated one, to ignore its neighbours and to trap each molecule that strikes it while it's empty. Desorption follows from that by detailed balance. “At once” marks a constant over kT/h, about 10¹³ s⁻¹, where this theory fails and no spread is given. A reaction's rate is how fast an unreacted site is converted for good, if that were its only reaction. A product can fall back until its by-product leaves, or until a further step uses it up, which is assumed to take a second. Only the time that a site spends unreacted is counted, so a rate can exceed that step's. A reaction with no barrier, whose product lies below the bound molecule, is taken straight from the gas, with no wait as that molecule, so its rate is an upper limit. An H atom that splits off an arriving molecule on a metal is assumed not to return. The rate includes the wait for a molecule, so it can't exceed the collisions, and methods that all reach that limit may still differ on the barrier. Tunnelling, other conformers and a weakly bound molecule's free gliding are left out, so the spread isn't the whole error. These are single steps on an ideal face, and not rates of growth.", "celsius": [150, 250, 350], "pressures_Pa": {"precursor": 10, "inhibitor": 100}}, "surfaces": {"Cu(111)": {"is": "bare Cu(111)", "work_function_eV": {"r²SCAN+rVV10": 4.93}}, "SiOCH": {"is": "methylated amorphous SiO₂ (a model of SiOCH), with 2.8 Si–CH₃ and 1.4 OH per nm²", "note": "This is one patch of 1.5 nm² of one glass, whose sites differ from each other and from other patches'. It has strained small rings, and hollows about 5 Å deep. Its methyls are all on top, where a real low-k film also has them inside, and often pores.", "slab's_band_edges_from_the_vacuum_eV": {"r²SCAN+rVV10": {"highest_filled": -7.73, "lowest_empty": -1.43}, "HSE06-D3(BJ)": {"highest_filled": -8.57, "lowest_empty": -1.24}}}}, "precursor_on_the_clean_surfaces": {"Cu(111)": {"cell": "0.88 nm², 64 atoms before the gas, 4×4 k-points and 510 eV", "whole_molecule": {"held_by": "no bond or hydrogen bond, going by distances", "shortest_distances_Å": {"its H to the face's Cu": 2.29}, "bader_charge_of_the_bound_molecule_e": -0.06, "binding_energy_eV": {"r²SCAN+rVV10": -1.11, "rev-vdW-DF2": -0.88, "optB88-vdW": -1.16, "spread": "0.28 eV (25%)"}, "vibrations": "calculated", "desorption": {"log10_prefactor_per_second_at_250_C": 16.8, "log10_rate_constant_per_second": {"r²SCAN+rVV10": [4.1, 6.6, 8.2], "rev-vdW-DF2": [6.8, 8.8, 10.0], "optB88-vdW": [3.6, 6.1, 7.8], "spread": [3.2, 2.7, 2.2]}}}, "fastest_reaction_by_r²SCAN+rVV10_at_250_C": {"equation": "Ru(EtCp)₂ → C₁₄H₁₇Ru* + H*, by C–H scission", "doubts": ["Some of these results are doubtful; see the notes after them."], "sort": "scission of one of its C–H bonds", "lengths_at_its_top_Å": {"C–H, parting": 1.61}, "bader_charge_of_the_gas's_atoms_at_its_end_e": -0.65, "reaction_energy_eV": {"r²SCAN+rVV10": -1.02, "rev-vdW-DF2": -0.47, "optB88-vdW": -0.62, "spread": "0.55 eV (54%)"}, "vibrations": "calculated and estimated", "log10_prefactor_per_second_at_250_C": 12.4, "notes_on_the_results": {"doubts": ["By r²SCAN+rVV10 at 250 °C its H could return within a second, so its rate holds only if that H is carried off.", "On its path the molecule comes near its periodic image, so the values include that contact."]}}, "other_reactions": [{"equation": "Ru(EtCp)₂ → Ru(EtCp)* + EtCp*", "doubts": ["Its top is the highest structure on the lowest way through all that DFT's search calculated, and may be no true saddle.", "Some of these results are doubtful; see the notes after them."], "r²SCAN+rVV10": {"reaction_energy_eV": -0.8}, "notes_on_the_results": {"doubts": ["At 250 °C its product mostly falls back.", "On its path the molecule comes near its periodic image, so the values include that contact."]}}]}, "SiOCH": {"cell": "1.45 nm², 109 atoms before the gas, 1×1 k-points and 540 eV", "whole_molecule": {"held_by": "no bond or hydrogen bond, going by distances", "shortest_distances_Å": {"its C to the face's H": 2.1}, "bader_charge_of_the_bound_molecule_e": 0.03, "binding_energy_eV": {"r²SCAN+rVV10": -0.84, "rev-vdW-DF2": -0.77, "optB88-vdW": -1.1, "HSE06-D3(BJ)": -0.97, "ωB97M-V": -0.9, "spread": "0.33 eV (39%)"}, "vibrations": "calculated", "desorption": {"log10_prefactor_per_second_at_250_C": 17.3, "log10_rate_constant_per_second": {"r²SCAN+rVV10": [8.6, 10.3, 11.4], "rev-vdW-DF2": [9.3, 10.9, 11.9], "optB88-vdW": [5.5, 7.8, 9.3], "HSE06-D3(BJ)": [7.0, 9.0, 10.3], "ωB97M-V": [7.8, 9.6, 10.8], "spread": [3.8, 3.1, 2.6]}}}, "fastest_reaction_by_r²SCAN+rVV10_at_250_C": {"equation": "O–H* + Ru(EtCp)₂ → O–Ru(EtCp)* + EtCpH", "doubts": ["Some of these results are doubtful; see the notes after them."], "sort": "exchange of its EtCp with the face's O–H", "lengths_at_its_top_Å": {"O–H, parting": 1.24, "H–C, forming": 1.35, "Ru–O, forming": 2.17}, "reaction_energy_with_the_by_product_in_the_gas_eV": {"r²SCAN+rVV10": 1.98, "rev-vdW-DF2": 1.89, "optB88-vdW": 1.57, "HSE06-D3(BJ)": 1.96, "ωB97M-V": 2.02, "spread": "0.45 eV (23%)"}, "desorption_barrier_of_the_by_product_eV": {"r²SCAN+rVV10": 1.73, "rev-vdW-DF2": 1.62, "optB88-vdW": 1.71, "HSE06-D3(BJ)": 1.57, "ωB97M-V": 1.57, "spread": "0.16 eV (9%)"}, "vibrations": "calculated", "log10_prefactor_per_second_at_250_C": 12.2, "notes_on_the_results": {"doubts": ["A stretch of its way has no located saddle, and a higher one may lie there."]}}}}, "inhibitor_on_the_clean_surfaces": {"Cu(111)": {"cell": "0.88 nm², 64 atoms before the gas, 4×4 k-points and 510 eV", "whole_molecule": {"held_by": "2 bonds between its Si and the face's Cu and 2 bonds between its H and the face's Cu", "shortest_distances_Å": {"its Si to the face's Cu": 2.36, "its H to the face's Cu": 1.6}, "its_most_stretched_bond": "Si–H, by 14%", "bader_charge_of_the_bound_molecule_e": -0.08, "binding_energy_eV": {"r²SCAN+rVV10": -0.98, "rev-vdW-DF2": -0.52, "optB88-vdW": -0.47, "spread": "0.51 eV (52%)"}, "vibrations": "calculated", "desorption": {"log10_prefactor_per_second_at_250_C": 18.0, "log10_rate_constant_per_second": {"r²SCAN+rVV10": [6.2, 8.5, 10.0], "rev-vdW-DF2": [11.6, 12.9, "at once"], "optB88-vdW": [12.3, "at once", "at once"], "spread": [6.1, null, null]}}}, "fastest_reaction_by_r²SCAN+rVV10_at_250_C": {"equation": "SiH₃(nBu) → SiH₂(nBu)* + H*", "doubts": ["Some of these results are doubtful; see the notes after them."], "sort": "scission of its Si–H bond", "bader_charge_of_the_gas's_atoms_at_its_end_e": -0.29, "reaction_energy_eV": {"r²SCAN+rVV10": -1.54, "rev-vdW-DF2": -0.99, "optB88-vdW": -0.9, "spread": "0.64 eV (42%)"}, "vibrations": "calculated", "notes_on_the_results": {"doubts": ["No barrier was found on the path to its product. By r²SCAN+rVV10 at 250 °C its H could return within a second, so its rate holds only if that H is carried off.", "Its reaction energy is that of a lower form of the product, to which no way was calculated."]}}, "other_reactions": [{"equation": "SiH₃(nBu) → C₄H₁₁Si* + H*, by C–H scission", "doubts": ["Some of these results are doubtful; see the notes after them."], "r²SCAN+rVV10": {"reaction_energy_eV": -0.41}, "notes_on_the_results": {"doubts": ["Its reaction energy is that of a lower form of the product, to which no way was calculated."]}}]}, "SiOCH": {"cell": "1.45 nm², 109 atoms before the gas, 1×1 k-points and 540 eV", "whole_molecule": {"held_by": "no bond or hydrogen bond, going by distances", "shortest_distances_Å": {"its C to the face's H": 2.47}, "bader_charge_of_the_bound_molecule_e": 0.02, "binding_energy_eV": {"r²SCAN+rVV10": -0.6, "rev-vdW-DF2": -0.56, "optB88-vdW": -0.83, "HSE06-D3(BJ)": -0.73, "ωB97M-V": -0.68, "spread": "0.27 eV (45%)"}, "vibrations": "calculated", "desorption": {"log10_prefactor_per_second_at_250_C": 17.4, "log10_rate_constant_per_second": {"r²SCAN+rVV10": [11.5, 12.7, "at once"], "rev-vdW-DF2": [12.0, "at once", "at once"], "optB88-vdW": [8.8, 10.4, 11.5], "HSE06-D3(BJ)": [10.0, 11.4, 12.4], "ωB97M-V": [10.5, 11.9, 12.7], "spread": [3.2, null, null]}}}, "fastest_reaction_by_r²SCAN+rVV10_at_250_C": {"equation": "O–H* + SiH₃(nBu) → O–SiH₂(nBu)* + H₂", "sort": "exchange of its H with the face's O–H", "lengths_at_its_top_Å": {"O–H, parting": 1.1, "Si–H, parting": 1.7, "H–H, forming": 1.17, "Si–O, forming": 1.93}, "reaction_energy_with_the_by_product_in_the_gas_eV": {"r²SCAN+rVV10": -1.33, "rev-vdW-DF2": -1.26, "optB88-vdW": -1.52, "HSE06-D3(BJ)": -1.35, "ωB97M-V": -1.38, "spread": "0.26 eV (20%)"}, "desorption_barrier_of_the_by_product_eV": {"r²SCAN+rVV10": 0.05, "rev-vdW-DF2": 0.06, "optB88-vdW": 0.08, "HSE06-D3(BJ)": 0.07, "ωB97M-V": 0.06, "spread": "0.03 eV"}, "vibrations": "calculated", "log10_prefactor_per_second_at_250_C": 11.7}}}, "inhibitor_layers": {"Cu(111)": {"form": "a layer of SiC₄H₁₁ from SiH₃(nBu), held by Si–Cu bonds (SiH₃(nBu) → SiC₄H₁₁* + ½ H₂)", "molecules_in_the_cell": 9, "molecules_per_nm2": 6.1, "height_Å": 8.2, "bonds_to_the_face": {"Si–Cu": {"for_each_molecule": 3.0, "mean_Å": 2.4}}, "share_of_the_face_hidden_from_above": 1.0, "widest_opening_from_above_Å": 0.0, "widest_opening_with_one_missing_Å": 2.9, "energy_of_adding_the_first_eV": {"r²SCAN+rVV10": -1.2, "rev-vdW-DF2": -0.78, "optB88-vdW": -0.72, "spread": "0.48 eV (40%)"}, "loss_by_heat": {"equation": "SiC₄H₁₁* → C₄H₉* + SiH* + H*", "doubts": ["Some of these results are doubtful; see the notes after them."], "reaction_energy_eV": {"r²SCAN+rVV10": 1.53, "rev-vdW-DF2": 1.49, "optB88-vdW": 1.67, "spread": "0.18 eV (12%)"}, "vibrations": "calculated and estimated", "log10_rate_of_crossing_its_top_per_molecule_per_second": {"r²SCAN+rVV10": [-13.7, -8.6, -5.2], "rev-vdW-DF2": [-11.2, -6.6, -3.5], "optB88-vdW": [-11.5, -6.8, -3.7], "spread": [2.5, 2.0, 1.7]}, "notes_on_the_results": {"doubts": ["By r²SCAN+rVV10 at 250 °C its product mostly falls back, so its rate of crossing is an upper limit on its decomposing by this path.", "A stretch of its way has no located saddle, and a higher one may lie there.", "Bonds other than its own changed too, and the energies include that.", "In SiC₄H₁₁* → C₄H₉* + SiH* + H* nothing was followed to the gas. Its products lie where the path ended, which may be far above their lowest places. So the molecule may decompose nearly as fast as it crosses that top.", "At the top of SiC₄H₁₁* → C₄H₉* + SiH* + H* one of the face's Cu atoms is pulled 2.1 Å out of it. The top's energy includes that, so it isn't the reaction's on a flat face."]}}, "notes_on_the_results": {"doubts": ["With one more molecule, other bonds changed as DFT relaxed it, so a denser layer of further products may form."]}}, "SiOCH": {"no_layer": "No layer was built, since by r²SCAN+rVV10 the whole molecule leaves within a second even at 100 °C, and no reaction that was found would leave a lasting product within an hour at 1 kPa and up to 400 °C."}}, "precursor_on_a_full_layer": {"Cu(111)": {"cell": "1.48 nm², with 252 atoms in the slab and its layer, 2×2 k-points and a cutoff of 510 eV", "whole_molecule": {"held_by": "no bond or hydrogen bond, going by distances", "shortest_distances_Å": {"its H to an inhibitor's H": 2.18}, "height_of_its_Ru_above_the_undisturbed_layer's_highest_heavy_atom_Å": 4.2, "bader_charge_of_the_bound_molecule_e": 0.0, "binding_energy_eV": {"r²SCAN+rVV10": -0.45, "rev-vdW-DF2": -0.44, "optB88-vdW": -0.69, "spread": "0.25 eV (56%)"}, "vibrations": "estimated", "desorption": {"log10_rate_constant_per_second": {"r²SCAN+rVV10": ["at once", "at once", "at once"], "rev-vdW-DF2": ["at once", "at once", "at once"], "optB88-vdW": [11.4, 12.7, "at once"]}}}}}, "precursor_on_a_layer_with_one_molecule_missing": {"Cu(111)": {"cell": "1.48 nm², with 236 atoms in the slab and its layer, 2×2 k-points and a cutoff of 510 eV", "whole_molecule": {"held_by": "no bond or hydrogen bond, going by distances", "shortest_distances_Å": {"its H to an inhibitor's H": 2.13}, "height_of_its_Ru_above_the_undisturbed_layer's_highest_heavy_atom_Å": 2.4, "bader_charge_of_the_bound_molecule_e": 0.0, "binding_energy_eV": {"r²SCAN+rVV10": -0.85, "rev-vdW-DF2": -0.75, "optB88-vdW": -1.12, "spread": "0.37 eV (44%)"}, "vibrations": "estimated", "desorption": {"log10_prefactor_per_second_at_250_C": 18.2, "log10_rate_constant_per_second": {"r²SCAN+rVV10": [9.5, 11.2, 12.3], "rev-vdW-DF2": [10.7, 12.1, 13.1], "optB88-vdW": [6.2, 8.5, 10.1], "spread": [4.5, 3.6, 3.0]}}}, "fastest_reaction_by_r²SCAN+rVV10_at_250_C": {"equation": "Ru(EtCp)₂ → C₁₄H₁₇Ru* + H*, by C–H scission", "doubts": ["Some of these results are doubtful; see the notes after them."], "sort": "scission of one of its C–H bonds", "lengths_at_its_top_Å": {"C–H, parting": 1.81}, "reaction_energy_eV": {"r²SCAN+rVV10": 1.08, "rev-vdW-DF2": 1.4, "optB88-vdW": 1.02, "spread": "0.38 eV (35%)"}, "vibrations": "estimated", "log10_prefactor_per_second_at_250_C": 11.8, "notes_on_the_results": {"doubts": ["By r²SCAN+rVV10 at 250 °C its H could return within a second, so its rate holds only if that H is carried off.", "Its saddle wasn't followed down to the reactants and the products.", "Its product has a RuC₁₄H₁₇ with no bond to the face or the layer. Whether that would stay wasn't calculated."]}}}}, "comparison": {"about": "These are calculated steps on ideal slabs, and no forecast of whether or where a film grows, even where the methods agree. A rule that we built on such steps called 22 of 50 published cases of selective deposition rightly (44%), where always saying “no selectivity” gets 25. What follows comes from the same states as the rates above. The precursor's uptake is how often an empty site gains it for at least a second. Where the bound molecule stays that long, every collision is assumed to count, less any that a calculated saddle before that state turns back. Otherwise it's the collisions times the chance of its likeliest reaction that leaves its central atom there. It has a range where a product can fall back or carry that atom off, or where the whole molecule, if it ignored its neighbours, would fill most sites but leaves within a second, as the further step that uses that state up takes a second or no time. Where r²SCAN+rVV10 has a by-product leave within that second, its calculated exit is the further step, and gives no range. By our own criterion the inhibitor stays where a lone molecule takes the layer's form within 100 s at 100 Pa, and then can't return to the gas within a second. A form that loses an H to a metal, or an acidic one to a bare metallic nitride's N or a metal's adsorbed O (whose hop to the metal is assumed), stays instead unless it's over 0.2 eV uphill in free energy, with that H adsorbed or gone as H₂ at 0.1 Pa, and always where we lack the H's energy. The layer is then taken to be complete, unless heat removes one of its molecules, or takes one over the top of a scission on a metal (other than a β hydrogen's), within a second, which may only thin it, and the precursor then has no rate. Nor has it where a form that wouldn't last crosses such a top, or loses one of two fragments other than H, sooner than it returns to the gas. Otherwise, where no form stays the surface is taken to be clean, though a few molecules may still break there, and where only another form does, whose layer wasn't calculated, the precursor has no rate. A layer is full by our own cut-off on what a further molecule gains, and a missing molecule's site is as it was before the inhibitor came. Further bonds, cross-links and reactions of a molecule's leftover ligands are left out, and only a few sorts of loss were searched. A form that has given off a by-product is assumed not to return, though on a hydroxylated oxide it might, by taking a neighbouring OH's proton.", "the_inhibitor's_fate": {"Cu(111)": {"r²SCAN+rVV10": ["stays", "stays", "stays"], "rev-vdW-DF2": ["stays", "stays", "stays but may not fill its layer"], "optB88-vdW": ["stays", "stays", "stays but may not fill its layer"]}, "SiOCH": {"r²SCAN+rVV10": ["reacts too slowly to stay", "reacts too slowly to stay", "reacts too slowly to stay"], "rev-vdW-DF2": ["reacts too slowly to stay", "reacts too slowly to stay", "reacts too slowly to stay"], "optB88-vdW": ["reacts too slowly to stay", "reacts too slowly to stay", "reacts too slowly to stay"], "HSE06-D3(BJ)": ["reacts too slowly to stay", "reacts too slowly to stay", "reacts too slowly to stay"], "ωB97M-V": ["reacts too slowly to stay", "reacts too slowly to stay", "reacts too slowly to stay"]}}, "log10_of_the_precursor's_uptake_on_Cu(111)_over_that_on_SiOCH": {"without the inhibitor": {"r²SCAN+rVV10": ["16.4 to 22.8", 15.8, 12.6], "rev-vdW-DF2": ["12.1 to 15.0", 11.2, 8.9], "optB88-vdW": ["9.4 to 18.1", 9.8, 7.6], "spread": [7.8, 6.0, 5.0]}}, "at_250_C": {"the inhibitor": "By r²SCAN+rVV10, on Cu(111) the inhibitor stays, and on SiOCH it reacts too slowly to stay. On Cu(111) the layer's form lasts only if the H that it loses is carried off. On Cu(111) each of its molecules keeps a reactive group on its Si, whose further reactions are left out. On Cu(111) no rate is given for the layer's loss by H₂.", "without the inhibitor": "By r²SCAN+rVV10, on Cu(111) the precursor is taken up by reacting (Ru(EtCp)₂ → C₁₄H₁₇Ru* + H*, by C–H scission), at about 10^1 s⁻¹. On Cu(111) that holds only if the H that it loses doesn't return. On SiOCH the precursor is taken up by reacting (O–H* + Ru(EtCp)₂ → O–Ru(EtCp)* + EtCpH), at under 10^-10 s⁻¹. On SiOCH part of that reaction's way has no calculated top, so the rate may be too high. Its calculated uptake is at least tenfold faster on Cu(111) by all 3 methods."}}, "run_times": {"about": "Measured hours of all the calculations that this pair draws on, most of which other records share. A card is a GPU.", "programs": ["dft", "dft", "PET-MAD-S 1.6.0", "dft-python", "simple-dftd3 1.7"], "r²SCAN+rVV10": {"core_hours": 1716.74, "card_hours": 0.04}, "rev-vdW-DF2": {"core_hours": 202.29}, "optB88-vdW": {"core_hours": 229.04}, "HSE06-D3(BJ)": {"core_hours": 7.1, "card_hours": 0.03}, "ωB97M-V": {"core_hours": 16.67, "card_hours": 0.08}, "searches, and other runs": {"core_hours": 716.15, "card_hours": 0.17}}}